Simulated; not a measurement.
{"formula": "Tl(H2)(SH)", "space_group": "Pmc2_1", "property": "spin–orbit splittings at the band edges", "method": {"name": "r²SCAN with spin–orbit coupling", "program": "dft", "known_error": "In our tests on 11 semiconductors with no atom heavier than tellurium, r²SCAN's split-off energies were typically 5% under the measured ones (in Carrier and Wei, arXiv:cond-mat/0403409), while its gaps are usually too narrow, and its spin splittings have had only one test against measurement (Sakano et al., arXiv:1205.3005)."}, "notes": ["The bands, and so the gap, were made self-consistent with spin–orbit coupling, with no atom moved.", "Coordinates of k are in the reciprocal axes of the conventional cell.", "The remaining notes are on the crystal's structure and ground state.", "The gap in r²SCAN+rVV10 is typically 20 to 30% too narrow, by our tests.", "With spin–orbit coupling a gap in r²SCAN+rVV10 is usually too narrow, so it needn't be nearer the real one than the gap without."], "structure": {"cell": {"a": 4.031, "b": 6.631, "c": 7.175}, "sites": [["Tl", "2a", 0, 0.2176, 0], ["H", "2b", 0.5, 0.196, 0.4065], ["H", "2b", 0.5, 0.366, 0.6888], ["H", "2b", 0.5, 0.4763, 0.6669], ["S", "2b", 0.5, 0.0488, 0.2777]], "relaxed_in": "r²SCAN+rVV10", "starting_structure": "a calculated one from the Alexandria database"}, "values": {"r²SCAN_gap_without_the_coupling_eV": 2.48, "r²SCAN_gap_with_the_coupling_eV": 1.97, "valence_top_at": "zone-boundary point k = (0, 0.5, 0)", "conduction_bottom_at": "near k = (0.5, 0.46, 0)", "valence_spin_splitting_meV": 0, "valence_spin_splitting_coefficient_α_eV_Å": "under 0.05", "conduction_spin_splitting_meV": 27, "conduction_spin_splitting_coefficient_α_eV_Å": 0.34}, "ground_state": {"method": "r²SCAN+rVV10", "program": "dft", "energy_above_hull_meV_per_atom": 39, "magnetic_order": "none"}, "notes_on_the_results": {"notes": ["Without the coupling, the conduction edge at the zone-boundary point k = (0.5, 0.5, 0) has three levels within 808 meV. With it, the second pair of levels there lies 790 meV higher than the first, and the third 1.43 eV higher. The closest fit to one threefold level has a split-off energy of 954 meV. That doesn't count as a value, since levels so far apart may be unrelated, and fit by chance.", "Without the coupling, the valence edge isn't a threefold level that lies clear of the other bands, so it gets no split-off energy.", "Spins at the valence edge: the band's two branches lie within 1 meV of each other. Near the zone-boundary point k = (0, 0.5, 0) they have no splitting that is linear in k, or one with a coefficient under 0.05 eV Å. The fit gives about 0.018, which is too small to be resolved here.", "Spins at the conduction edge: the band's two branches lie 27 meV apart. The edge lies 0.040 Å⁻¹ from the zone-boundary point k = (0.5, 0.5, 0), where time reversal makes them meet, and 4.2 meV lower than the band there. Near that point they part by 2αk, with a linear coefficient α of 0.34 eV Å along [0 1 0], 0.13 along [1 0 0], and next to nothing at right angles to both. The two branches carry next to no spin. What they have is about 9% of a full spin, and its share on one axis, 84%, doesn't count."]}, "run_times": {"this_property": ["r²SCAN single point, 2 runs (10 atoms): 8 s (54 k-points) and 14 s (224 k-points) on 4 vCPUs (AMD EPYC).", "r²SCAN single point with band energies, 3 runs (10 atoms, 54 k-points): from 8 s (bands at 7 k-points) to 15 s (bands at 88 k-points) on 4 vCPUs (AMD EPYC), summing to 34 s.", "r²SCAN+SOC single point with band energies (10 atoms, 54 k-points, with a search for the band edges over many further k-points): 14 s on 16 vCPUs (AMD EPYC).", "Together these used 7.5 vCPU-minutes."]}}